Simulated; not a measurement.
{"material": "HfV2H4", "space_group": "I4_1/a (88)", "method": "Plane-wave PAW DFT in our DFT code, on a perfect, fully ordered crystal, which may really be disordered, or stable only at another pressure or temperature. The main method, r²SCAN, relaxed it at 0 K within its space group, and searched its primitive cell for a lower electronic or magnetic state. Its Fermi surface is in r²SCAN, PBEsol, LAK (the meta-GGA of Lebeda, Aschebrock and Kümmel), HSE06 and r²SCAN with spin–orbit coupling, all from that structure and any moments, with no further search. Spin–orbit coupling is left out unless it's named. The interpolated bands were cut into sheets at a row of energies, for a thermal mean at 295 K, and Chambers's formula was summed over the electrons' semiclassical orbits on them, without magnetic breakdown. Except in any section on phonons, the scattering isn't calculated. Every state is assumed to have either the same mean free path λ or the same relaxation time, whose size then cancels from the weak-field Hall coefficient. In r²SCAN, PBEsol, LAK, HSE06 and r²SCAN with spin–orbit coupling the sheets are the program's coarser ones, since the run with the usual ones failed. The Hall tensors for assumed scattering in r²SCAN, PBEsol, LAK, HSE06 and r²SCAN with spin–orbit coupling, at 295 K, and any bands' parts of them, come instead from further runs, in which our own code summed the weak-field limit of Chambers's formula over the sheets' triangles, with no orbits. Those sheets were cut at the usual accuracy, though in PBEsol, LAK, HSE06 and r²SCAN with spin–orbit coupling without the program's optional refinement.", "definitions": "The Hall tensor R is that of E = (R B) × J, and is negative for electrons. Its mean is a third of its trace. The Hall density is 1/|eR|, from that mean, and counts the carriers only for a single round pocket. ρλ is the resistivity times an equal path, and its mean is that of the mean conductivity. The Hall mobility is the size of the mean R over the mean resistivity, so in an anisotropic metal it mixes directions. It's left out where the anisotropy is extreme, or puts it above the mobility for every choice of axes. The ballistic conductance is per area of the named plane. x lies along a, y in the plane of a and b, and z at right angles to both.", "tests": "Our tests, as shares of a Hall tensor's largest component (or of 0.5e-10 m³/C, if that is more), for assumed scattering: in the main method, finer meshes and sheets moved about 4,000 metals' tensors at 0 K by a median 0.3%, about one in 100 by over 10%, and the worst by 56%. Our own sum over the triangles stands in for the orbits where the usual sheets failed, where ρλ differs over tenfold between directions, or where the tensors at 0 and 295 K lie very far apart. In PBEsol, VASP with BoltzTraP2 repeated 131 cells of up to 8 atoms within a median 2.5% for equal paths and 5% for equal times, though a tenth were over about 20% off, and the worst 73%. The finer settings moved the mean transverse magnetoresistance at 100 T nm by a median 0.3% of itself and up to 20%, where it's over 0.001%. HSE06's k-mesh is twice as coarse as the others', and neither it nor the phonons' meshes were tested.", "lab_check": "Our Hall coefficients missed their lab check, which was fixed beforehand for equal paths. In 15 nonmagnetic compounds at room temperature, two of them silicides and none an aluminide, the main method's differed from the measured ones by a median 59%, with one sign wrong, and 5 of 14 elements' signs were wrong too. For equal times the compounds' differed by 57%, with no sign wrong. With the phonons' own scattering they differed by 39%, with no sign wrong, in the 14 that gave a value. Most of the measurements are of films or were read off figures, and three doubtful ones were left out. Other studies of three of our worst misses, which we looked for only afterwards, differ from those used by up to tenfold and lie nearer to ours, so these figures may overstate our errors up to twofold.", "doubts": ["Some of these results are doubtful; see the notes after them."], "with_the_phonons'_scattering": "Its phonons weren't calculated, so its stability is unchecked too.", "Hall_coefficient_at_295_K_for_assumed_scattering_1e-10_m3_C": {"r²SCAN": {"equal_mean_free_paths": {"field along a": 1.28, "field along c": -3.43, "mean": -0.29}, "equal_relaxation_times": {"field along a": 0.172, "field along c": -0.757, "mean": -0.138}}, "PBEsol": {"equal_mean_free_paths": {"field along a": 1.29, "field along c": -2.61, "mean": -0.011}, "equal_relaxation_times": {"field along a": 0.755, "field along c": 0.118, "mean": 0.543}}, "LAK": {"equal_mean_free_paths": {"field along a": 0.829, "field along c": -3.77, "mean": -0.705}, "equal_relaxation_times": {"field along a": -0.204, "field along c": -1.08, "mean": -0.496}}, "HSE06": {"equal_mean_free_paths": {"field along a": 0.67, "field along c": -3.75, "mean": -0.805}, "equal_relaxation_times": {"field along a": -0.857, "field along c": -1.81, "mean": -1.18}}, "r²SCAN with spin–orbit coupling": {"equal_mean_free_paths": {"field along a": 1.29, "field along c": -3.85, "mean": -0.422}, "equal_relaxation_times": {"field along a": -0.031, "field along c": -1.39, "mean": -0.485}}}, "its_mean_for_equal_paths": {"sign": "It's within 0.05e-10 m³/C of zero in at least one method, so its sign is unsure.", "range_across_methods_1e-10_m3_C": 0.794, "as_percent_of_their_mean_size": 180.0}, "from_that_mean": {"LAK": {"sign": "as of electrons", "Hall_density_1e22_per_cm3": 8.85, "Hall_density_per_atom": 0.717, "Hall_mobility_for_each_nm_of_path_cm2_V_s": 0.497}, "HSE06": {"sign": "as of electrons", "Hall_density_1e22_per_cm3": 7.75, "Hall_density_per_atom": 0.628, "Hall_mobility_for_each_nm_of_path_cm2_V_s": 0.542}, "r²SCAN with spin–orbit coupling": {"sign": "as of electrons", "Hall_density_1e22_per_cm3": 14.8, "Hall_density_per_atom": 1.2, "Hall_mobility_for_each_nm_of_path_cm2_V_s": 0.29}}, "by_band_in_r²SCAN_for_equal_paths": {"about": "The bands near the Fermi level, upwards in energy, but for those with next to no part. Two that a screw axis sticks together on a face of the zone count as one.", "bands": [{"percent_of_the_conductivity": 2.1, "part_of_the_mean_Hall_coefficient_1e-10_m3_C": 0.336}, {"percent_of_the_conductivity": 15.9, "part_of_the_mean_Hall_coefficient_1e-10_m3_C": 1.03}, {"percent_of_the_conductivity": 28.1, "part_of_the_mean_Hall_coefficient_1e-10_m3_C": 1.63}, {"percent_of_the_conductivity": 53.2, "part_of_the_mean_Hall_coefficient_1e-10_m3_C": -3.07}, {"percent_of_the_conductivity": 0.7, "part_of_the_mean_Hall_coefficient_1e-10_m3_C": -0.217}]}, "magnetoresistance": {"about": "The rise of the resistivity in a field, in % and to no finer than 0.001, for equal paths. It depends only on the field times the path. A mean is over fields and currents along x, y and z. These values have no lab check.", "transverse_mean": {"r²SCAN": {"100 T nm": 1.4, "1000 T nm": 41.0}, "PBEsol": {"100 T nm": 1.5, "1000 T nm": 42.0}, "LAK": {"100 T nm": 1.4, "1000 T nm": 40.0}, "HSE06": {"100 T nm": 1.4, "1000 T nm": 41.0}, "r²SCAN with spin–orbit coupling": {"100 T nm": 1.2, "1000 T nm": 40.0}}, "longitudinal_mean": {"r²SCAN": {"100 T nm": 0.91, "1000 T nm": 17.0}, "PBEsol": {"100 T nm": 0.97, "1000 T nm": 19.0}, "LAK": {"100 T nm": 0.91, "1000 T nm": 18.0}, "HSE06": {"100 T nm": 0.86, "1000 T nm": 18.0}, "r²SCAN with spin–orbit coupling": {"100 T nm": 0.67, "1000 T nm": 15.0}}, "in_r²SCAN_at_100_T_nm": {"field along x": {"current along x": 0.86, "current along y": 1.1, "current along z": 1.3}, "field along y": {"current along x": 1.1, "current along y": 0.86, "current along z": 1.3}, "field along z": {"current along x": 1.9, "current along y": 1.9, "current along z": 1.0}}}, "Fermi_surface": {"r²SCAN": {"rho_lambda_1e-16_ohm_m2": {"along a": 12.8, "along c": 17.8, "mean": 14.1}, "mean_speed_1e5_m_s": 2.89, "ballistic_conductance_1e15_S_m2": {"(001)": 0.42, "(100)": 0.556, "(110)": 0.549, "(101)": 0.547, "(111)": 0.551}}, "PBEsol": {"rho_lambda_1e-16_ohm_m2": {"along a": 12.5, "along c": 17.3, "mean": 13.8}, "mean_speed_1e5_m_s": 2.6, "ballistic_conductance_1e15_S_m2": {"(001)": 0.428, "(100)": 0.569, "(110)": 0.562, "(101)": 0.56, "(111)": 0.56}}, "LAK": {"rho_lambda_1e-16_ohm_m2": {"along a": 12.9, "along c": 17.7, "mean": 14.2}, "mean_speed_1e5_m_s": 3.09, "ballistic_conductance_1e15_S_m2": {"(001)": 0.426, "(100)": 0.552, "(110)": 0.542, "(101)": 0.543, "(111)": 0.547}}, "HSE06": {"rho_lambda_1e-16_ohm_m2": {"along a": 13.5, "along c": 18.7, "mean": 14.9}, "mean_speed_1e5_m_s": 3.75, "ballistic_conductance_1e15_S_m2": {"(001)": 0.41, "(100)": 0.53, "(110)": 0.523, "(101)": 0.516, "(111)": 0.523}}, "r²SCAN with spin–orbit coupling": {"rho_lambda_1e-16_ohm_m2": {"along a": 13.2, "along c": 18.3, "mean": 14.6}, "mean_speed_1e5_m_s": 2.77, "ballistic_conductance_1e15_S_m2": {"(001)": 0.405, "(100)": 0.536, "(110)": 0.529, "(101)": 0.531, "(111)": 0.533}}}, "at_0_K": {"Hall_coefficient_1e-10_m3_C": {"r²SCAN": {"equal_mean_free_paths": {"field along a": 1.15, "field along c": -4.59, "mean": -0.768}, "equal_relaxation_times": {"field along a": -0.257, "field along c": -1.55, "mean": -0.69}}}, "largest_change_of_a_component_with_finer_meshes_and_sheets_in_r²SCAN": {"equal_mean_free_paths": {"1e-10_m3_C": 0.004, "percent_of_the_largest_component": 0.1}, "equal_relaxation_times": {"1e-10_m3_C": 0.006, "percent_of_the_largest_component": 0.4}}}, "copper_calculated_likewise": {"Hall_coefficient_at_295_K_1e-10_m3_C": {"with_the_phonons'_scattering": {"r²SCAN": -0.399, "PBEsol": -0.389, "RPBE": -0.477}, "equal_mean_free_paths": {"r²SCAN": -0.357, "PBEsol": -0.358, "LAK": -0.35, "HSE06": -0.375}, "equal_relaxation_times": {"r²SCAN": -0.452, "PBEsol": -0.453, "LAK": -0.444, "HSE06": -0.472}}, "transverse_magnetoresistance_at_100_T_nm_percent": {"r²SCAN": 0.027, "PBEsol": 0.027, "LAK": 0.027, "HSE06": 0.028}}, "structure_in_r²SCAN": {"conventional_cell": {"lengths_A": [5.3931, 5.3931, 7.795], "angles_deg": [90.0, 90.0, 90.0]}, "primitive_vectors_A": [[-2.6965, 2.6965, 3.8975], [2.6965, -2.6965, 3.8975], [2.6965, 2.6965, -3.8975]], "fractional_sites": [["Hf", 0.25, 0.75, 0.5], ["Hf", 0.5, 0.5, 0.0], ["V", 0.375, 0.125, 0.25], ["V", 0.875, 0.125, 0.75], ["V", 0.875, 0.125, 0.25], ["V", 0.875, 0.625, 0.75], ["H", 0.2556, 0.1199, 0.4984], ["H", 0.6215, 0.7573, 0.5016], ["H", 0.8699, 0.8715, 0.3643], ["H", 0.5073, 0.5056, 0.6357], ["H", 0.4944, 0.1301, 0.0016], ["H", 0.1285, 0.4927, 0.9984], ["H", 0.8801, 0.3785, 0.1357], ["H", 0.2427, 0.7444, 0.8643]]}, "notes_on_the_results": {"doubts": ["In HSE06 the program warned of a possible lower state, with a gap or unpaired spins, though true metals can get that warning too. None was searched for.", "In r²SCAN its bands' parts of the mean Hall coefficient for equal paths nearly cancel, so unequal scattering could change even its sign."]}, "run_times": ["r²SCAN relaxation of the crystal, with a search for lower electronic states, in our DFT code (14 atoms): 704 s on 32 vCPUs (AMD EPYC).", "r²SCAN Fermi sheets at 295 K, with their orbits in a magnetic field, in our DFT code, in which at least one calculation stopped for want of memory: 374 s on 16 vCPUs (Intel Xeon).", "r²SCAN Fermi sheets at 295 K, with their orbits in a magnetic field, in our DFT code (14 atoms): 114 s on 16 vCPUs (AMD EPYC).", "r²SCAN Fermi sheets at 0 K, with their orbits in a magnetic field, in our DFT code, 2 runs (14 atoms): 49 to 319 s each on 16 vCPUs (Intel Xeon).", "PBEsol Fermi sheets at 295 K, with their orbits in a magnetic field, in our DFT code, in which at least one calculation stopped for want of memory: 284 s on 16 vCPUs (Intel Xeon).", "PBEsol Fermi sheets at 295 K, with their orbits in a magnetic field, in our DFT code (14 atoms): 59 s on 16 vCPUs (Intel Xeon).", "LAK Fermi sheets at 295 K, with their orbits in a magnetic field, in our DFT code, in which at least one calculation stopped for want of memory: 135 s on 16 vCPUs (Intel Xeon).", "LAK Fermi sheets at 295 K, with their orbits in a magnetic field, in our DFT code (14 atoms): 105 s on 16 vCPUs (AMD EPYC 9755).", "HSE06 Fermi sheets at 295 K, with their orbits in a magnetic field, in our DFT code, in which at least one calculation stopped for want of memory: 960 s on 16 vCPUs (Intel Xeon).", "HSE06 Fermi sheets at 295 K, with their orbits in a magnetic field, in our DFT code (14 atoms): 233 s on 16 vCPUs (Intel Xeon).", "r²SCAN with spin–orbit coupling Fermi sheets at 295 K, with their orbits in a magnetic field, in our DFT code, in which at least one calculation stopped for want of memory: 891 s on 16 vCPUs (Intel Xeon).", "r²SCAN with spin–orbit coupling Fermi sheets at 295 K, with their orbits in a magnetic field, in our DFT code (14 atoms): 244 s on 16 vCPUs (Intel Xeon).", "r²SCAN Fermi sheets at 295 K, for the sum over their triangles, in our DFT code (14 atoms): 439 s on 16 vCPUs (AMD EPYC).", "PBEsol Fermi sheets at 295 K, for the sum over their triangles, in our DFT code (14 atoms): 45 s on 16 vCPUs (AMD EPYC).", "LAK Fermi sheets at 295 K, for the sum over their triangles, in our DFT code (14 atoms): 102 s on 16 vCPUs (Intel Xeon).", "HSE06 Fermi sheets at 295 K, for the sum over their triangles, in our DFT code (14 atoms): 517 s on 16 vCPUs (Intel Xeon).", "r²SCAN with spin–orbit coupling Fermi sheets at 295 K, for the sum over their triangles, in our DFT code (14 atoms): 151 s on 16 vCPUs (AMD EPYC)."]}